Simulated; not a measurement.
{"formula": "C10H10CdCl4N2", "space_group": "C2/c", "property": "relaxed structure and formation energy", "method": {"name": "r²SCAN+rVV10", "program": "dft", "known_error": "On molecular and organic crystals with hydrogen in our tests, none with a Hubbard U, it put 14 formation energies 0.1 eV per atom below their measured enthalpies, and made volumes 5% too small, on average. Its competing phases and elements may have used one too. Put on one zero, their energies agreed within 0.13 meV per atom in nine of ten, but about one magnetic run in fifty ended in another state."}, "notes": ["The hull is built from a list of measured and predicted phases of these elements, in the same method. Most of those were relaxed by a learned potential and then loosely by DFT, which in a few left the potential's cell as it was.", "The formation energy leaves out zero-point energy, which matters with so much hydrogen, and in our tests those of compounds rich in N–H bonds lay 0.06 to 0.19 eV per atom below their measured enthalpies.", "An organic compound can lie far above the hull and still keep, since its bonds change only over high barriers.", "The groups are judged by their atoms' distances, and leave out bonds to metals.", "A label such as H1 counts that element's sites, in the structure's order.", "The formation energy is relative to N₂ molecules, H₂ molecules, hcp Cd, graphite and Cl₂ molecules.", "Our list of phases has no other structure of this formula, so none was compared.", "The gap in r²SCAN+rVV10 is typically 20 to 30% too narrow, by our tests."], "values": {"formation_energy_eV_per_atom": -0.317, "energy_above_hull_meV_per_atom": 182, "cohesive_energy_eV_per_atom": 4.64, "band_gap_eV": 2.12, "gap_is_direct": false, "least_direct_gap_eV": 2.15, "density_g_per_cm3": 2.21, "volume_Å3_per_atom": 11.47, "magnetic_order": "none", "covalent_groups_of_non_metals_per_formula_unit": {"C10H10N2": 1}, "dimensions_of_bonding": 1, "is_polar": false, "nearest_neighbours_Å": {"N–H": 1.03, "H–C": 1.08, "C–C": 1.38, "H–Cl": 2.4, "Cd–Cl": 2.58}, "neighbours": {"N": "1 H at 1.03 Å and 2 C at 1.34 Å (C–N–C 123°)", "H1, H2, H3 and H5": "1 C at 1.08 Å", "H4": "1 N at 1.03 Å, facing 1 Cl at 2.40 Å (N–H···Cl 133°)", "Cd": "6 Cl (2 at 2.58, 2 at 2.67 and 2 at 2.68 Å) [CdCl₆ octahedron, angles 81 to 97°]", "C1": "3 C (2 at 1.40 and 1 at 1.47 Å)", "C2 and C3": "1 H at 1.08 Å and 2 C at 1.38 to 1.40 Å (C–C–C 119 to 120°)", "C4 and C5": "1 H at 1.08 Å, 1 N at 1.34 Å and 1 C at 1.38 Å (N–C–C 120°)", "Cl1": "2 H at 2.51 and 2.58 Å (bonded to other atoms) and 2 Cd at 2.67 and 2.68 Å (Cd–Cl–Cd 99°)", "Cl2": "1 H at 2.40 Å (bonded to another atom) and 1 Cd at 2.58 Å"}, "lowest_mixture_of_other_formulas": [{"formula": "C", "share_of_atoms": 0.352}, {"formula": "NH4CdCl3", "space_group": "Pnma", "share_of_atoms": 0.333, "formation_energy_eV_per_atom": -0.954, "structure_is_from": "the Materials Project"}, {"formula": "NH4Cl", "space_group": "P-43m", "share_of_atoms": 0.222, "formation_energy_eV_per_atom": -0.706, "structure_is_from": "the Materials Project"}, {"formula": "CH4", "space_group": "I-43m", "share_of_atoms": 0.093, "formation_energy_eV_per_atom": -0.258, "structure_is_from": "the Materials Project"}], "energy_above_that_mixture_meV_per_atom": 182}, "measured": ["Measured at 173 K: a = 15.612 Å, b = 12.746 Å, c = 7.026 Å and β = 114.98° (Gillon et al., Chemical Communications, 1999; COD 7110729). The relaxed volume is 2.2% smaller. In the measured cell, the relaxed fractional coordinates put every atom but H within 0.04 Å of its measured place, and every H within 0.18 Å. A measured place of H is often rough, above all where it was found with X-rays, which hardly see H and put it too near the atom that it is bonded to.", "Measured: volume 11.73 Å³/atom (173 K, diffraction)."], "structure": {"cell": {"a": 15.44, "b": 12.705, "c": 6.924, "beta": 114.17}, "sites": [["N", "8f", 0.2287, 0.0864, 0.1436], ["H", "8f", 0.0485, 0.2494, 0.9065], ["H", "8f", 0.0755, 0.0857, 0.3244], ["H", "8f", 0.2131, 0.2446, 0.1868], ["H", "8f", 0.2031, 0.411, 0.74], ["H", "8f", 0.2399, 0.0732, 0.6016], ["Cd", "4e", 0, 0.4162, 0.25], ["C", "8f", 0.0481, 0.0825, 0.8351], ["C", "8f", 0.0875, 0.1762, 0.94], ["C", "8f", 0.1021, 0.0098, 0.3954], ["C", "8f", 0.1785, 0.1759, 0.0959], ["C", "8f", 0.1933, 0.0056, 0.5496], ["Cl", "8f", 0.1053, 0.4389, 0.0258], ["Cl", "8f", 0.1153, 0.2768, 0.4924]], "relaxed_in": "r²SCAN+rVV10", "before_relaxation": {"source": "a measured one from the Crystallography Open Database", "space_group": "C2/c", "cell": {"a": 15.612, "b": 12.746, "c": 7.026, "beta": 114.98}, "sites": [["N", "8f", 0.2289, 0.0845, 0.1422], ["H", "8f", 0.0529, 0.2371, 0.9052], ["H", "8f", 0.0768, 0.0763, 0.3295], ["H", "8f", 0.206, 0.2363, 0.1692], ["H", "8f", 0.2124, 0.4139, 0.7612], ["H", "8f", 0.231, 0.0688, 0.5875], ["Cd", "4e", 0, 0.4174, 0.25], ["C", "8f", 0.0487, 0.0807, 0.835], ["C", "8f", 0.0884, 0.1739, 0.9406], ["C", "8f", 0.1028, 0.0114, 0.3948], ["C", "8f", 0.179, 0.1736, 0.0955], ["C", "8f", 0.1934, 0.0071, 0.5481], ["Cl", "8f", 0.1037, 0.4384, 0.0265], ["Cl", "8f", 0.1152, 0.2793, 0.4903]]}}, "notes_on_the_results": {"notes": ["DFT reaches this structure both by itself and after a learned potential has taken the relaxation's first steps. No distortion of lower symmetry was looked for, except any that an order of spins or orbitals brings, so the crystal may be unstable against one.", "Through its 6 Cl, Cd shares edges with 2 Cd. That count leaves out N and C.", "The strongest bonds, judged by their lengths, form chains and separate C₁₀H₁₀N₂ groups, and the shortest contact between those is H–Cl at 2.40 Å. Between atoms other than H it is N–Cl at 3.19 Å.", "No moments survive from a start with parallel spins.", "The band gap is indirect, from the zone-boundary point k = (0.5, 0.5, 0) to a point near k = (0.94, 0, −0.29). The least direct gap lies at the zone-boundary point k = (0.5, 0.5, 0). Here k is in the reciprocal axes of the conventional cell."]}, "run_times": {"relaxation_and_ground_state": ["The learned potential PET-MAD, first guess at the structure, which DFT may not use (54 atoms): 28 s on 4 vCPUs (AMD EPYC).", "r²SCAN+rVV10 single point, 2 runs (54 atoms, 18 k-points, spin-polarised): 13 to 17 s each on 16 vCPUs (AMD EPYC).", "r²SCAN+rVV10 relaxation, 4 runs (54 atoms): from 11 s (12 k-points, 6 steps) to 28 s (18 k-points, 10 steps) on 16 vCPUs (AMD EPYC), summing to 81 s.", "r²SCAN+rVV10 single point with band energies, 3 runs (54 atoms, 18 k-points): from 14 s (bands at 19 k-points) to 17 s (bands at 52 k-points) on 16 vCPUs (AMD EPYC), summing to 46 s.", "Together these used 44 vCPU-minutes."]}}